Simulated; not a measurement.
{"formula": "Er2FeSi2", "space_group": "C2/m", "property": "Bader charges", "method": {"name": "r²SCAN, with Bader's analysis of the density", "program": "our DFT code", "known_error": "In our tests on ten compounds of lanthanides with 4f in the core, our DFT code's charge on the lanthanide was 0.03 to 0.08 e higher than VASP's, and no other element's differed by more."}, "notes": ["Sites are numbered by element in the order of the structure's list, and are given only where an element's atoms differ by 0.05 e or more.", "A Bader charge is not an oxidation state: in a salt it's usually smaller, and in an alloy it also counts how the atoms share the space.", "Our own script averages the atoms' charges, and gives any maximum of the density on a bond between two like atoms of a non-metal or metalloid to those atoms.", "Electrons between the atoms, as in an electride, count as an atom's unless the density has a maximum there.", "The remaining notes are on the crystal's structure and ground state.", "Er is calculated as trivalent, with its 4f electrons held in the core, so their moment and levels are left out. Its PAW file is pslibrary's, regenerated with an added f projector that was set by agreement with VASP.", "r²SCAN puts the magnetic metals Cr, Fe and Co too low in energy beside many of their compounds, so one that has been made can seem unstable, most of all where that element is among its competing phases.", "r²SCAN can give a metal moments that are too large, or that the real one lacks, and can choose the wrong order."], "caution": "The crystal's structure or ground state is in some doubt; see the notes after the results.", "values": {"mean_charges_e": {"Er": 1.47, "Fe": -0.39, "Si": -1.27}, "charges_of_unlike_sites_e": {"Si1": -0.99, "Si2": -1.55}, "mean_basin_volumes_Å3": {"Er": 16.4, "Fe": 15.8, "Si": 22.4}}, "structure": {"cell": {"a": 10.373, "b": 4.137, "c": 9.915, "beta": 118.42}, "sites": [["Er", "4i", -0.0023, 0, 0.1723], ["Er", "4i", 0.1884, 0, 0.6077], ["Fe", "4i", 0.2734, 0, 0.1329], ["Si", "4i", 0.3523, 0, 0.9365], ["Si", "4i", 0.4933, 0, 0.621]], "relaxed_in": "r²SCAN", "starting_structure": "a measured one from the Crystallography Open Database"}, "ground_state": {"method": "r²SCAN", "program": "our DFT code", "energy_above_hull_meV_per_atom": 2, "magnetic_order_without_4f_moments": "antiferromagnetic"}, "notes_on_the_results": {"notes": ["The remaining notes are on the crystal's structure and ground state.", "In its magnetic order, a distortion shifts atoms by up to 0.03 Å, which is averaged out in the structure that is given."]}, "run_times": {"this_property": ["Our DFT code, r²SCAN single point with Bader charges (20 atoms, 288 k-points, spin-polarised): 2.6 min on 16 vCPUs (AMD EPYC)."]}}